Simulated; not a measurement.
{"formula": "EuBi2S4", "space_group": "Pnma", "property": "lattice thermal conductivity", "of": {"temperature_K": 300}, "method": {"name": "the phonons' Boltzmann equation with three-phonon, four-phonon and isotope scattering but none by electrons or spins, and wave-like tunnelling between branches, on forces from r²SCAN", "program": "The DFT code, phono3py 4.13 and FourPhonon 1.3, with our own scripts for the force constants", "known_error": "In our tests near 300 K, some in PBEsol, crystals that were too anharmonic for this method or had imaginary modes came out at 0.3 to 4 times the measured value."}, "notes": ["The crystal is taken as perfectly ordered, and any mixing of its elements on one kind of site, as in a solid solution, would usually lower the conductivity, and greatly if their masses differ widely.", "An element's sites are numbered in the order in which the structure lists them.", "The supercells' electrons are smeared by 0.2 eV, which weakens any anomaly that comes from the Fermi surface.", "Wavevectors q are in the reciprocal axes of the conventional cell.", "The vibrations are calculated without spin–orbit coupling, which can shift them with such heavy atoms.", "The remaining notes are on the crystal's structure and ground state.", "r²SCAN can make the volume of a compound of divalent Eu 5% too small.", "r²SCAN puts europium's filled 4f states too high, so the real gap may be much wider than r²SCAN's.", "r²SCAN can choose the wrong magnetic order, or give one to a crystal that really has none."], "caution": "Some of these results are doubtful; see the notes after them.", "values": {"conductivity_W_per_m_K": null}, "structure": {"cell": {"a": 11.653, "b": 4.082, "c": 14.579}, "sites": [["Eu", "4c", 0.2319, 0.25, 0.1533], ["Bi", "4c", 0.3878, 0.25, 0.405], ["Bi", "4c", 0.4356, 0.25, 0.8916], ["S", "4c", 0.1755, 0.25, 0.514], ["S", "4c", 0.2409, 0.25, 0.8005], ["S", "4c", 0.4448, 0.25, 0.59], ["S", "4c", 0.4847, 0.25, 0.2118]], "relaxed_in": "r²SCAN", "starting_structure": "a calculated one from the Materials Project"}, "ground_state": {"method": "r²SCAN", "program": "dft", "energy_above_hull_meV_per_atom": 20, "magnetic_order": "ferromagnetic", "kind_of_order_is_decided_in_this_method": false}, "notes_on_the_results": {"notes": ["The conductivity isn't settled, since at 300 K the calculated widths of its phonons are on average 8.0% of their frequencies, and we trust this perturbation theory only up to 8%. The fitted force constants give no imaginary phonon.", "The solution itself came to 0.71 W/(m K), as a mean over directions. That and the figures below may be far off, and count as no values. In our tests, crystals that were too anharmonic mostly came out at 0.4 to 0.9 times their measured conductivities, but CuI at 4 times. The force constants were fitted to the forces in 50 randomly displaced supercells, without the long-range forces of Born charges, which need a gap.", "By direction, the solution came to 0.74 W/(m K) along a, 0.84 along b and 0.56 along c.", "The forces are those of the ferromagnetic state that was calculated, at 0 K. Heat that the spins carry is left out, and so is their scattering of phonons. That scattering would lower the lattice's part, above all where the spins are disordered. In r²SCAN the crystal has no gap, or one of under 0.1 eV. Heat that electrons carry, which is most of a good metal's, is left out, and so is their scattering of phonons. In our test, InAs, InSb and black phosphorus, whose calculated gaps are under 0.1 eV, came within 13% of their measured conductivities. Cu, TiC and θ-TaN came within 15% of the lattice's part in published calculations that have that scattering, but W was 4 times as high. Al was about 2 to 3.5 times as high as published even without it. TiN, HfN, TaC and NbC, which were checked for their high values, were 4 to 9 times as high as published lattice parts.", "The heat capacity is 1.59 MJ/(m³ K). In displacements as large as classical thermal motion's, the cubic forces are 22% of the harmonic ones. The strongest bonds set that figure, which says little of a loosely held atom. Over all the modes, most of which carry little heat, the phonons' widths are on average 8.0% of their frequencies. Four-phonon collisions make 18% of the scattering of those that carry the heat.", "Half of the heat is carried by phonons below 28 cm⁻¹, and nine tenths below 102, in a spectrum that reaches 291. Half is carried by free paths of over 9.2 nm, in modes that hold 0.59% of the heat capacity. Half is carried by phonons that are faster than 1.7 km/s, and half by those that live longer than 5.1 ps. These medians follow whichever modes still carry the heat, so more scattering can raise them.", "By frequency, in steps of 20 cm⁻¹ from zero, the shares of the heat are 27, 33, 14, 10, 5, 3, 1, 1 and 1%, with 4% above 180. By branch, counted from the lowest at each wavevector, the first 6 carry 19, 24, 9, 4, 3 and 1%, and the other 78 together 41%.", "These are the 8 modes with the largest shares of the heat on this mesh of 195 wavevectors, each with its number of equivalent wavevectors, its frequency, speed and lifetime, and their joint share: branch 3 at q = (1/5, 0, 0), ×2, 22 cm⁻¹, 3.7 km/s, 17 ps, 4.8%; branch 2 at q = (0, 1/13, 1/3), ×4, 19 cm⁻¹, 1.8 km/s, 29 ps, 4.5%; branch 2 at q = (1/5, 0, 0), ×2, 12 cm⁻¹, 2.1 km/s, 40 ps, 3.7%; branch 2 at q = (1/5, 1/13, 1/3), ×8, 22 cm⁻¹, 1.8 km/s, 12 ps, 3.1%; branch 1 at q = (0, 1/13, 0), ×2, 13 cm⁻¹, 2.1 km/s, 29 ps, 3.0%; branch 1 at q = (1/5, 1/13, 1/3), ×8, 21 cm⁻¹, 1.7 km/s, 11 ps, 2.8%; branch 1 at q = (1/5, 0, 1/3), ×4, 19 cm⁻¹, 1.9 km/s, 16 ps, 2.7%; branch 2 at q = (0, 1/13, 0), ×2, 14 cm⁻¹, 2.2 km/s, 21 ps, 2.4%. The modes nearest Γ also stand for the longer waves that the mesh misses, so their shares, and those of the lowest frequencies, depend on the mesh. The four-phonon rates are sampled at random, so the lifetime and share of a mode that is scattered mostly that way can be far off.", "It would be 15% higher without four-phonon scattering, the same with one isotope of each element, and the same by relaxation times, which treat every collision as resisting the flow. Tunnelling between modes gives 39% of it, or 0.28 W/(m K), which is left out of the shares of the heat above. Our own correction for the longest sound waves, which phono3py's mesh samples poorly, gives 10% of the conductivity. In grains of 100 nm, whose walls scatter every phonon, it is 0.64 W/(m K), or 90% as much. That includes 0.28 W/(m K) of tunnelling, which was calculated again with the walls' scattering added to the modes' widths. Of the heat in those grains, tunnelling aside, half is carried below 37 cm⁻¹ and nine tenths below 111, and the lowest three branches carry 44%. With tunnelling, the conductivity within such a grain is 0.65 W/(m K) along a, 0.78 along b and 0.50 along c. Tunnelling isn't calculated again for the mean values without four-phonon scattering and with one isotope of each element, but is held at 0.28 W/(m K).", "By the fitted force constants, the lowest optical mode at Γ is 28 cm⁻¹, moving the atoms mostly along a, with 50% of its kinetic energy on Bi (26% on Bi1 and 24% on Bi2), 39% on Eu and 12% on S; and the lowest mode of the waves that double the cell, at q = (0, 0, 1/2), is 18 cm⁻¹, moving the atoms mostly along a, with 58% of its kinetic energy on Bi (30% on Bi1 and 28% on Bi2), 27% on Eu and 15% on S. Under 40 cm⁻¹ the fit can be off by tens of cm⁻¹, and can hide a weak instability. A mode can be low because its atoms are heavy, so these shares needn't show which atom is held most loosely.", "At 300 K its phonons are strongly damped. Heat then also shifts their frequencies, which is left out, and can change the value by a third or more.", "A separate calculation of its harmonic spectrum, by frozen waves, found no imaginary mode at its own wavevectors.", "The remaining notes are on the crystal's structure and ground state.", "Learned potentials relaxed some other structures of this formula and put them higher, and DFT didn't calculate them, so one may still be lower.", "The magnetic order is undecided, since the lowest states are too close to rank with confidence."]}, "run_times": {"this_property": ["Drawing of randomly displaced supercells: 2 s on 4 vCPUs (Intel Xeon).", "r²SCAN single point, 54 runs (spin-polarised): from 72 s (84 atoms, 2×2×2 k-mesh) to 10 min (140 atoms, 12 k-points) on 16 vCPUs, summing to 2.8 h.", "phono3py and FourPhonon, phonon Boltzmann transport with three-phonon scattering and randomly sampled four-phonon processes, after a fit of force constants to given forces (28 atoms, 195 three-phonon q-points): 6.3 min on 16 vCPUs (AMD EPYC).", "Together these used 47 vCPU-hours."]}}